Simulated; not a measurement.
{"formula": "K3Fe2Cl9", "space_group": "P-3m1", "property": "magnetic ordering temperature, exchange couplings and magnons", "method": {"name": "r²SCAN+U+rVV10 (U = 2.5 eV on Fe) fit to collinear orders' energies, with a classical Monte Carlo", "program": "The DFT code and UppASD 6.0.2", "known_error": "On oxides and fluorides with a U it was mostly too low, and came within a quarter of the measured ordering temperature for 7 of 9 in our first test but only 1 of 11 in a second, where it gave 0.1 to 2 times the measured one, and it was far too high for a ferromagnetic iodide."}, "notes": ["The couplings are from the energies of collinear orders, with the relaxed crystal held. 12 runs were made, in cells of up to 28 atoms. The k-meshes have 18 to 36 points.", "The magnons are from linear spin-wave theory without anisotropy.", "The Curie–Weiss temperature is much rougher than an ordering temperature, and can have the wrong sign where couplings compete.", "A coupling's neighbours are the number of such pairs that an atom of its first site has, on average.", "With the same couplings, quantum spins S would have mean-field and Curie–Weiss temperatures (S + 1)/S times as large as these classical ones.", "With a U the couplings and magnons may still be too strong. Classical spins order too low, which can hide that in the temperature.", "The remaining notes are on the crystal's structure and ground state.", "In our tests on five chlorides and bromides, the gap in r²SCAN with a U was up to 1.5 eV too narrow.", "r²SCAN+U+rVV10 can choose the wrong magnetic order, or give one to a crystal that really has none."], "values": {"neel_temperature_K": 138, "mean_field_temperature_K": 284, "curie_weiss_temperature_K": -383, "model_keeps_the_order": true, "magnon_bandwidth_meV": 27, "fastest_magnon_speed_km_per_s": 11, "mean_spins_with_what_they_induce_μB": {"Fe": 5.0}, "chief_couplings": [{"pair": "Fe–Fe", "distance_Å": 5.04, "neighbours": 3, "spins": "opposed", "J_meV": -27.1}, {"pair": "Fe–Fe", "distance_Å": 6.62, "neighbours": 3, "spins": "opposed", "J_meV": -1.7}, {"pair": "Fe–Fe", "distance_Å": 6.84, "neighbours": 6, "spins": "parallel", "J_meV": -2.1}]}, "structure": {"cell": {"a": 6.837, "c": 8.457}, "sites": [["K", "1a", 0, 0, 0], ["K", "2d", "1/3", "2/3", 0.344], ["Fe", "2d", "1/3", "2/3", 0.8145], ["Cl", "3e", 0.5, 0, 0], ["Cl", "6i", 0.1689, 0.8311, 0.6748]], "relaxed_in": "r²SCAN+U+rVV10 (U = 2.5 eV on Fe)", "starting_structure": "a calculated one from the Alexandria database"}, "ground_state": {"method": "r²SCAN+U+rVV10", "program": "dft", "energy_above_hull_meV_per_atom": 2, "magnetic_order": "antiferromagnetic"}, "notes_on_the_results": {"notes": ["They are fitted to E = −Σ J e·e over pairs of unit vectors, so a positive J favours parallel spins. There are 5 couplings, out to 8.5 Å, which take in those of longer bonds. Of the couplings, 2 are too small to tell from none, and taken as none. The fit misses the energies by 0.20 meV per spin, where those energies span 86 meV per spin.", "All of one atom's couplings add up to: Fe +73.4 meV. In such a sum each counts as positive where it favours this order. In the model, parallel spins lie 86 meV per spin above this order, with the structure held.", "In the model this order is stable against every small turn, so no spiral, canting or other order lies lower."]}, "run_times": {"this_property": ["r²SCAN+U+rVV10 single point, 2 runs (14 atoms, 36 k-points, spin-polarised): 10 to 24 s each on 4 vCPUs (Intel Xeon).", "r²SCAN+U+rVV10 single point, 10 runs (28 atoms, spin-polarised): from 11 s (24 k-points) to 24 s (18 k-points) on 16 vCPUs (Intel Xeon), summing to 2.4 min.", "UppASD, classical Heisenberg Monte Carlo temperature scan with the model's ground state and spin waves (2 spins and 12 couplings per cell, supercells of some thousands of spins): 21 s on 16 vCPUs (Intel Xeon).", "Together these used 47 vCPU-minutes."]}}